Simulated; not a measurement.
{"formula": "HfRhP", "space_group": "Pnma", "property": "optical response and colour of a metal", "method": {"name": "r²SCAN", "program": "dft", "known_error": "In our tests on 21 metals, its reflectance near 633 nm missed the measured one by 4 percentage points in the median, but by 19 to 28 in copper, TiN and AuAl₂, and in an earlier test by 38 in VN."}, "notes": ["The spectrum is that of independent particles, without local fields or spin–orbit coupling. The free electrons' damping isn't calculated, but taken as 0.1 eV. The transitions between bands are smeared by 0.1 eV, and their lifetimes, which would smooth peaks and dips, are left out.", "A reflectance is a flat surface's at normal incidence, and the colour is that of its mirror reflection in daylight. They and ε are means over polarisations. The film is free-standing and has that mean ε, and the sunlight is AM1.5G. The sphere is far smaller than the wavelength, and a value for a range is a mean over photon energy."], "caution": "Some of these results are doubtful; see the notes after them.", "structure": {"cell": {"a": 6.451, "b": 3.767, "c": 7.379}, "sites": [["Hf", "4c", 0.0284, 0.25, 0.1801], ["Rh", "4c", 0.1445, 0.25, 0.5635], ["P", "4c", 0.257, 0.25, 0.8766]], "relaxed_in": "r²SCAN", "starting_structure": "a calculated one, made by putting other elements into a structure from the Materials Project or the Crystallography Open Database and relaxing it with the learned potential PET-OMat"}, "values": {"unscreened_plasma_energy_of_free_electrons_eV": null, "polarisation_of_plasmon_and_onset": "none, as they are those of the mean ε", "lowest_plasmon_eV": null, "interband_onset_eV": null, "reflectance_percent": {"450 nm": 49, "550 nm": 54, "633 nm": 54, "650 nm": 54}, "permittivity_at_633_nm": {"ε1": 11, "ε2": 24}, "interband_ε2": {"0.5 eV": 27, "0.75 eV": 21, "1 eV": 16, "1.25 eV": 21, "1.5 eV": 27, "2 eV": 24, "3 eV": 17, "5 eV": 9.6}, "colour_CIELAB": {"L*": 78, "a*": 1, "b*": 4, "C*": 4}, "sunlight_absorbed_by_an_opaque_piece_percent": 48, "daylight_through_a_10_nm_film_percent": 19, "width_of_hyperbolic_range_eV": 0.0, "absorption_of_a_small_sphere_in_water_um2_per_um3": {"400 to 700 nm": 11, "700 to 1350 nm": 2.4}, "mean_interband_ε2_from_800_to_2500_nm": 21}, "ground_state": {"method": "r²SCAN", "program": "dft", "energy_above_hull_meV_per_atom": 0, "magnetic_order": "none"}, "notes_on_the_results": {"notes": ["In this method it is a semimetal, whose few free carriers depend on how the Fermi level is smeared. Their plasma energy comes out about 1.1 eV (1.0 along a, 1.0 along b and 1.1 along c), which is too rough to count as a value, and the plasmon gets none either.", "Up to 8 eV, the mean ε₂ of the transitions between bands has a local peak of 32 at 1.7 eV. It is already over 1 at 0.3 eV, the lowest energy that is looked at, so no onset is given.", "At 633 nm, by axis, ε is −1.5 + 25i along a, 12 + 22i along b and 24 + 25i along c. Depending on the polarisation, it reflects 58% along a, 50% along b and 53% along c, a contrast of 8 points.", "The absorption of a small sphere of it in water has no strong, clear peak between 0.5 and 5 eV, but rises to 47 μm² per μm³ by 5 eV. The sphere's plasmon needs ε₁ near −3.5 and a small ε₂.", "From 3.51 eV to 5.26 eV, ε₁ is negative for one polarisation and positive for another, and that is the widest of several such stretches. But to count as hyperbolic it has to be larger in size than ε₂ in both, and no such range is 0.05 eV wide. Within that stretch it comes nearest at 4.72 eV, where ε is 1.7 + 12i along a, 1.5 + 8.4i along b and −1.7 + 11i along c."]}, "run_times": {"this_property": ["r²SCAN single point with independent-particle optics (12 atoms, 320 k-points, 160-point k-mesh for the optics, 191 bands, k·p interpolation between the k-points): 2.5 min on 4 vCPUs (AMD EPYC)."]}}